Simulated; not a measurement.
{"property": "core-level binding energies and their shifts (XPS)", "surface": "amorphous SiO₂ with 4.1 OH per nm²", "species": "MoOCl4 (tetrachlorooxomolybdenum), adsorbed whole. Its Mo is bonded to 1 O of the surface. It accepts 1 hydrogen bond.", "structure_from": "r²SCAN+rVV10 in our DFT code relaxed it, after a search with a learned potential. It's the lowest structure found in which the adsorbate stays whole, and its reactions, which may lead lower, weren't searched for. In that functional it lies at -0.96 eV from the clean slab and the free adsorbate.", "series": ["Core levels after adsorption of compounds of Mo on amorphous SiO₂ with 4.1 OH per nm², changing the ligands", "Core levels after adsorption of MoOCl4 on hydroxylated amorphous oxides, changing the oxide", "Core levels after adsorption of MoOCl4 on hydroxylated SiO₂, changing its form and face", "Core levels after adsorption of MoOCl4 on the metals, nitrides and oxides that meet in selective deposition, changing the surface", "Core levels after adsorption of MoOCl4 on amorphous SiO₂, changing how the surface is ended"], "slab": "The slab was cut from a glass that the learned potential PET-MAD-S 1.6 quenched from the melt, and that r²SCAN+rVV10 relaxed to zero stress. Its lower part is held, and the cut bonds there are capped with H or OH. That potential chose which silanols to condense, and annealed the top, and r²SCAN+rVV10 then chose among several forms. Here its cell has 61 O, 29 Si, 12 H, Mo and 4 Cl in all, on 1.45 nm², which makes 0.69 of the added species per nm². This is one patch of 1.5 nm² of one glass, whose sites differ from each other and from other patches'. It has strained small rings, and hollows about 5 Å deep. The clean face is metastable, as a rearranged form of a slab of 101 atoms lies about 1.6 eV lower in r²SCAN+rVV10.", "definition": "A binding energy is the energy that takes one electron out of that atom's core shell, with the other electrons relaxed and the nuclei held, as in the main line of an X-ray photoelectron spectrum (XPS). It counts from the clean face's vacuum level, with the substrate's own lines held where they are on the clean face, as spectra are aligned in practice. A measured spectrum counts from the sample's Fermi level, and so lies several eV lower, so it's the distances between the lines here, the substrate's included, that compare with one. A shift is this line less the other, so that a positive one is a higher binding energy. Its initial-state part is the change in the depth of the shell's Kohn–Sham level without a hole, and its final-state part is the rest, which is negative where the hole is better screened. Satellites, multiplets and vibrations are left out.", "method": "Plane-wave PAW DFT in VASP 6.6.1, in r²SCAN, HSE06 and PBEsol, all on that one structure, with a cutoff of 450 eV, real-space projectors, Gaussian smearing of 0.05 eV, the Γ point, and the Coulomb kernel cut off across the vacuum. The PAW files are O, Si_GW, H, Mo_sv and Cl_GW. Each energy is the difference of two self-consistent total energies, with and without the hole (ΔSCF). The hole is spherical and has no spin, and the rest of the core is frozen. The runs have no spin. The electron leaves the slab. Our own classical correction turns the thin slab, with a hole in every cell, into a thick solid with one hole. It treats the hole as a charge in a layered dielectric (after Komsa and Pasquarello, Phys. Rev. Lett. 110, 095505, 2013), whose permittivity is the slab's own answer to a field in r²SCAN. With a hole the bands' fillings are held, with few or no empty bands, so VASP's warnings of too few bands and of their order are expected. The energy is minimised until a step gains under 3 meV, or for at most 16 steps (twice, if those still gain over 30), in PBEsol from the ground state's orbitals, and then in each other functional from the last one's. That aims at the state which grows out of the ground state, though where the hole pulls an empty level down, electrons can drift into it. Charges are Bader's, from critic2, and count the hole's own. They're only a rough guide to a shift, since a hole makes its atom's basin swell, and the border between two atoms of one element moves easily. So a species' gain of Bader electrons overstates what the hole draws from the slab, most of all where its atom is bonded to the surface. A bond here is a distance within about 0.4 Å of the sum of two covalent radii.", "scale": "", "known_errors": "Our lab check was on OH, water and small molecules on oxides, half of them on TiO₂. r²SCAN missed 14 measured shifts between two lines of one element in one sample by 0.30 eV on average, or 11% of their mean size (HSE06 by 0.31 eV and PBEsol by 0.29 eV), and by 1.1 at most, and had the right sign in 14 of the 14 of 0.2 eV or more. It missed 4 distances between lines of unlike elements by 0.34 eV on average, or 0.16% (HSE06 by 0.26 eV and PBEsol by 0.53 eV), and by 0.5 at most. That met our own marks. It had no case like this one, with such a species on this sort of substrate, so these values' errors may be larger. A transition metal's own line in a compound is less sure: r²SCAN missed 6 measured shifts of Ti, Cr, Fe and Co between gases by 0.45 eV on average, or 18% (HSE06 by 0.30 eV). The scale of Mo is set in a metallic crystal, and carries over to other materials less well. On such scales r²SCAN's binding energies of gases were off from measurements by -0.1 to +0.1 eV for Sn, -1.2 to -0.3 eV for Ti, -1.1 to -0.3 eV for Cr, +0.3 to +0.4 eV for Fe and +0.2 to +0.9 eV for Co (at most 0.3%), and no other element was tested. A distance between such a line and another element's has that error too, and shifts between like compounds should be surer. On the molecules by which we chose the PAW files, r²SCAN's shifts differed on average from those of all-electron PySCF, whose whole core relaxes, by 0.17 eV for Mo (3%; 4 molecules; 0.04 eV in the final-state part alone), 0.09 eV for Cl (3%; 7 molecules; 0.03 eV in the final-state part alone), 0.03 eV for O (2%; 8 molecules; 0.05 eV in the final-state part alone) and 0.18 eV for Si (7%; 6 molecules; 0.11 eV in the final-state part alone). In tests on a few insulators and semiconductors, a line moved by 0.03 eV on average and 0.16 at most with the holes twice as far apart, at the same coverage (21 holes, in PBEsol); by 0.03 eV on average and 0.10 at most with a thicker slab (9 holes, in PBEsol); by 0.01 eV on average and 0.08 at most with a finer k-mesh (15 holes, in PBEsol); by 0.03 eV on average and 0.13 at most with a cutoff of 600 eV and exact projectors (9 holes, in r²SCAN). Between our thin slabs of one compound, the distance of the substrate's own lines from each other varies by up to about 0.4 eV (0.7 in SrTiO₃). No shift of a surface species from a free molecule was checked against measurements, and such a one also has the error of the face's vacuum level. The lines are for this coverage, and include the field of the species in the other cells. In three PBEsol tests outside metals, a quarter of the coverage moved a line by 0.14 to 0.37 eV, or 14 to 27% of the species' change to the vacuum level. A line also depends on its structure: bonds 0.02 Å shorter moved one molecule's Hf 4f by 0.22 eV.", "substrate": {"about": "Its own lines are of a hole on one atom near the clean slab's middle, which is only 5 Å under its outermost atoms, moved by their initial-state shifts to the mean of that element's atoms there.", "binding_energy_eV": {"Si 2p3/2": {"r²SCAN": 108.86, "HSE06": 108.91, "PBEsol": 108.59}, "O 1s": {"r²SCAN": 538.2, "HSE06": 538.17, "PBEsol": 538.16}}, "standard_deviation_of_those_atoms'_levels_in_r²SCAN_eV": {"Si": 0.18, "O": 0.16}, "electronic_permittivity_in_the_slab's_middle_in_r²SCAN": 2.3, "change_of_the_vacuum_level_from_the_clean_face's_in_r²SCAN_eV": 0.29}, "lines": [{"line": "Mo 3d5/2", "atom": "Mo1", "which_is": "Mo in MoOCl4, bonded to O and 4 Cl, and to O of the surface", "atoms_like_it_with_itself": 1, "bond_lengths_ang": {"O": [1.65], "Cl": [2.27, 2.29, 2.3, 2.39], "surface O": [2.42]}, "height_over_the_clean_face's_outermost_heavy_atom_ang": 2.3, "rerun": "So r²SCAN and HSE06 were run again from r²SCAN's own ground state, which stops sooner, with less of that transfer, and those are the values here. Where a transfer is real, the first value may be the better one. PBEsol's correction for the images takes the new dipole too. At first r²SCAN gave 239.07 eV.", "doubt": "Its energy was slow to settle, probably as electrons drifted into a level that the hole pulls down. So every functional's value may include some or all of that transfer, and a measured line may be split, or lie higher. The functionals differ by over 1 eV, which is far more than usual.", "binding_energy_eV": {"r²SCAN": 239.2, "HSE06": 239.94, "PBEsol": 238.58}, "shifts": [{"from": "free MoOCl4's Mo bonded to O and 4 Cl", "eV": {"r²SCAN": -0.88, "HSE06": -0.85, "PBEsol": -0.95}, "initial-state_part_in_r²SCAN_eV": -0.22, "final-state_part_in_r²SCAN_eV": -0.66}], "in_r²SCAN": {"bader_charge_without_and_with_the_hole_e": [2.43, 2.08], "species'_gain_of_bader_electrons_with_the_hole": 0.13, "correction_for_the_hole's_images_already_included_eV": 2.58}}, {"line": "Cl 2p3/2", "atom": "Cl2", "which_is": "Cl in MoOCl4, bonded to Mo", "atoms_like_it_with_itself": 4, "bond_lengths_ang": {"Mo": [2.3]}, "height_over_the_clean_face's_outermost_heavy_atom_ang": 1.6, "binding_energy_eV": {"r²SCAN": 204.78, "HSE06": 204.82, "PBEsol": 204.76}, "shifts": [{"from": "free MoOCl4's Cl bonded to Mo", "eV": {"r²SCAN": -1.01, "HSE06": -1.02, "PBEsol": -1.05}, "initial-state_part_in_r²SCAN_eV": -0.36, "final-state_part_in_r²SCAN_eV": -0.65}], "in_r²SCAN": {"bader_charge_without_and_with_the_hole_e": [-0.44, 0.1], "species'_gain_of_bader_electrons_with_the_hole": 0.07, "range_of_the_like_atoms'_initial-state_shifts_from_this_one_eV": [-0.25, 0.14], "correction_for_the_hole's_images_already_included_eV": 2.55}}, {"line": "O 1s", "atom": "O3", "which_is": "O in MoOCl4, bonded to Mo", "atoms_like_it_with_itself": 1, "bond_lengths_ang": {"Mo": [1.65]}, "height_over_the_clean_face's_outermost_heavy_atom_ang": 3.9, "binding_energy_eV": {"r²SCAN": 537.98, "HSE06": 538.14, "PBEsol": 537.92}, "shifts": [{"from": "the substrate's own line", "eV": {"r²SCAN": -0.22, "HSE06": -0.03, "PBEsol": -0.24}, "initial-state_part_in_r²SCAN_eV": 1.51, "final-state_part_in_r²SCAN_eV": -1.73}, {"from": "free MoOCl4's O bonded to Mo", "eV": {"r²SCAN": -1.14, "HSE06": -1.09, "PBEsol": -1.19}, "initial-state_part_in_r²SCAN_eV": -0.43, "final-state_part_in_r²SCAN_eV": -0.71}], "in_r²SCAN": {"bader_charge_without_and_with_the_hole_e": [-0.65, -0.45], "species'_gain_of_bader_electrons_with_the_hole": 0.11, "correction_for_the_hole's_images_already_included_eV": 2.58}}, {"line": "O 1s", "atom": "O4", "which_is": "surface O bonded to H and Si, and to Mo of the species", "atoms_like_it_with_itself": 1, "bond_lengths_ang": {"H": [1.0], "Si": [1.63], "species Mo": [2.42]}, "hydrogen_bonds": ["donated to O, 1.57 Å from the H"], "height_over_the_clean_face's_outermost_heavy_atom_ang": 0.0, "binding_energy_eV": {"r²SCAN": 538.33, "HSE06": 538.36, "PBEsol": 538.27}, "shifts": [{"from": "the substrate's own line", "eV": {"r²SCAN": 0.13, "HSE06": 0.19, "PBEsol": 0.11}, "initial-state_part_in_r²SCAN_eV": 0.11, "final-state_part_in_r²SCAN_eV": 0.02}], "in_r²SCAN": {"bader_charge_without_and_with_the_hole_e": [-1.51, -0.9], "correction_for_the_hole's_images_already_included_eV": 2.41}}], "agreement_of_the_functionals": {"shifts_whose_sign_they_agree_on": 4, "shifts_whose_sign_they_disagree_on": 0, "other_shifts_within_0.1_eV_of_zero_in_one_or_more": 1, "their_mean_span": "0.11 eV, or 16% of the shifts' mean size"}, "clean_face's_top_atoms'_binding_energies_in_r²SCAN_eV": ["O bonded to H and Si, 0.0 Å deep: 537.80", "O bonded to H and Si, 0.4 Å deep: 538.92", "O bonded to 2 Si, 2.8 Å deep: 538.15"], "structure": {"about": "In Å, with z along the outward normal. The atoms with lines are numbered, and the rest of the species and the slab's nearest atoms follow.", "cell_ang": [[12.048, 0.0, 0.0], [-0.184, 12.041, 0.0], [0.0, 0.0, 25.0]], "atoms": ["Mo1 0.00 0.00 0.00", "Cl2 0.52 -2.13 -0.71", "O3 0.24 -0.22 1.62", "O4 -0.25 0.41 -2.37", "Cl -2.22 -0.47 -0.16", "Cl -0.41 2.25 0.01", "Cl 2.25 0.56 -0.59", "H 0.06 1.35 -2.57", "Si -0.17 -0.54 -3.69", "H 3.31 -1.04 -1.96", "O 0.89 2.61 -3.01", "O -1.32 -1.65 -3.57", "O -0.44 0.41 -5.00", "O 1.21 -1.40 -3.75", "H 1.75 2.49 -2.57", "O 3.64 -1.60 -2.68", "H 4.38 2.65 -2.19", "O 3.60 2.98 -2.64"]}, "run_times": ["the ground state of a slab in VASP, in PBEsol and then r²SCAN and then HSE06, with its answer to a field (107 atoms): 1,059 s on 16 vCPUs (Intel Xeon).", "a core hole of a slab in VASP, in PBEsol and then r²SCAN and then HSE06, 4 runs (107 atoms): 584 to 901 s each on 16 vCPUs (AMD EPYC).", "a core hole of a slab in VASP, in r²SCAN and then HSE06 (107 atoms): 890 s on 16 vCPUs (AMD EPYC)."]}